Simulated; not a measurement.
{"formula": "CaCoO3", "space_group": "P-1", "property": "magnetic ground state among collinear orders", "method": {"name": "r²SCAN+U (U = 2.3 eV on Co)", "program": "dft", "known_error": "On oxides and halides with a U in our tests, it told rightly whether a magnet has a net moment or is an antiferromagnet in 158 of 184, missed measured ordered moments by 0.3 μB on average, and gave an order to 10 of 11 that really have none. Its competing phases and elements may have used any of our builds. Put on one zero, their energies agreed within 0.13 meV per atom in nine of ten, but about one magnetic run in fifty ended in another state."}, "notes": ["The moments are spins alone, and a site's is that within a sphere whose radius is about 0.4 of its atom's shortest bond.", "A label such as Co1 counts that element's sites, in the structure's order.", "In our tests on oxides, the gap in r²SCAN with a U missed measured ones by 0.5 eV on average, and was about as often too wide as too narrow."], "caution": "Some of these results are doubtful; see the notes after them.", "values": {"magnetic_order": "antiferromagnetic", "kind_of_order_is_decided_in_this_method": true, "net_moment_μB_per_formula_unit": 0.0, "site_moments_μB": {"Co1": [0.92, -0.92], "Co2": [0.95, -0.95], "O1": [0.04, -0.04], "O2": [0.06, -0.06], "O3": [0.08, -0.08]}, "list_of_orders": [{"order": "spins opposed in none of the Co1–Co2 pairs at 2.41 Å, all of the Co1–Co1 pairs at 5.17 Å and all at 5.28 Å", "energy_meV_per_magnetic_atom": -0.5}, {"order": "spins opposed in all of the Co1–Co2 pairs at 2.41 Å, all of the Co1–Co1 pairs at 5.17 Å and none at 5.28 Å", "energy_meV_per_magnetic_atom": -0.4}, {"order": "the ground state's order (spins opposed in all of the Co1–Co2 pairs at 2.41 Å, all of the Co1–Co1 pairs at 5.17 Å and all at 5.28 Å)", "energy_meV_per_magnetic_atom": -0.4}, {"order": "parallel spins", "energy_meV_per_magnetic_atom": 0}]}, "structure": {"cell": {"a": 4.842, "b": 5.177, "c": 5.26, "alpha": 117.68, "beta": 102.16, "gamma": 90.53}, "sites": [["Ca", "2i", 0.2172, 0.6735, 0.3493], ["Co", "1a", 0, 0, 0], ["Co", "1d", 0.5, 0, 0], ["O", "2i", 0.1986, 0.1097, 0.7969], ["O", "2i", 0.2073, 0.6861, 0.8866], ["O", "2i", 0.3354, 0.1903, 0.3112]], "relaxed_in": "r²SCAN+U (U = 2.3 eV on Co)", "starting_structure": "a calculated one from the Alexandria database"}, "ground_state": {"method": "r²SCAN+U", "program": "dft", "energy_above_hull_meV_per_atom": 100}, "notes_on_the_results": {"notes": ["By their coarse meshes of k-points, the list's energies can be several meV off.", "Spins are opposed in all of the Co1–Co2 pairs at 2.42 Å.", "This is the lowest state found from 18 collinear starts. The list's distances and energies, per Co, are from rougher runs with fewer k-points, on the structure relaxed from parallel spins. With the two compared states relaxed and with the full k-points, this state lies 2.3 meV per Co below parallel spins. The order that is lowest in the list has no final run to set against this one, so the pattern of the opposed spins is in doubt. The list leaves out further states, from −0.4 up.", "The electrons with a U may settle in several states, and this is the lowest that a search found in this cell."]}}